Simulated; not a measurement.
{"formula": "Zn2Sn2SbAs3", "space_group": "C2", "property": "surface energy and band edges", "of": {"face": "(1 1 0)", "terminations": ["Zn, with As at 0.63 Å beneath it as cut", "Sb, with Sn at 0.88 Å beneath it as cut"]}, "method": {"name": "r²SCAN+rVV10 on a slab", "program": "dft"}, "notes": ["The cut breaks 5.0 Zn–Sb (2.61 Å), 2.5 Sn–As (2.64 Å) and 2.5 Zn–As (2.46 Å) bonds per nm², for the two new faces together.", "The slab's two sides differ, so its energy and stress are their means, and any pair of numbers is in the order of the terminations.", "The slab is bare and stoichiometric. A learned potential (PET-OMat) chose its cut.", "The values leave out spin–orbit coupling.", "The remaining notes are on the crystal's structure and ground state.", "The ground state's two gaps alone don't show whether spin–orbit coupling has inverted the bands.", "With spin–orbit coupling a gap in r²SCAN+rVV10 is usually too narrow, unless the bands are inverted, so it needn't be nearer the real one than the gap without."], "caution": "Some of these results are doubtful; see the notes after them.", "values": {"mean_surface_energy_J_per_m2": null, "ionisation_energy_eV": null, "electron_affinity_eV": null}, "structure": {"cell": {"a": 13.328, "b": 5.943, "c": 5.956, "beta": 116.46}, "sites": [["Zn", "4c", 0.1314, 0, 0.8672], ["Sn", "4c", 0.1276, 0.4761, 0.3874], ["Sb", "2a", 0, 0.7682, 0], ["As", "2b", 0, 0.2106, 0.5], ["As", "4c", 0.2498, 0.7372, 0.7707]], "relaxed_in": "r²SCAN+rVV10", "starting_structure": "a calculated one from the Open Quantum Materials Database", "slab": {"atoms": 32, "thickness_A": 21.3, "surface_cell": {"a": 5.96, "b": 7.3, "gamma": 114.0}}}, "ground_state": {"method": "r²SCAN+rVV10", "program": "dft", "energy_above_hull_meV_per_atom": 14, "magnetic_order": "none"}, "notes_on_the_results": {"notes": ["As cut, the slab seems to have an electric field inside, from a polar cut or from charge that passes between its sides, and it wasn't relaxed. Another termination of this face needn't have one. Such a field tilts a slab's levels, and makes its energy depend on its thickness. So its figures are unreliable, and none is given as a value.", "The remaining notes are on the crystal's structure and ground state.", "In r²SCAN+rVV10, a gap as narrow as this crystal's is often half the real one, or less."], "on_the_method": {"known_error": "None applies, since it gives no value."}}, "run_times": {"this_property": ["The learned potential PET-OMat, first guess at the structure, which DFT may not use (8 atoms): 7 s on 4 vCPUs (Intel Xeon).", "The learned potential PET-OMat, screening and relaxations of candidate slabs, 4 runs (at most 128 atoms): from 42 s (1 face) to 4.9 min (15 faces) on 16 vCPUs (AMD EPYC), summing to 8.0 min.", "r²SCAN+rVV10 single point, 31 runs: from 24 s (24 atoms, 12 k-points, cell with vacuum) to 4.0 min (64 atoms, 40 k-points, cell with vacuum) on 16 vCPUs, summing to 52 min.", "r²SCAN+rVV10 single point, 7 runs: from 21 s (8 atoms, 150 k-points) to 3.4 min (8 atoms, 1,040 k-points) on 4 vCPUs (Intel Xeon), summing to 7.1 min.", "r²SCAN+rVV10 single point, 4 runs: from 4 s (16 atoms, 90 k-points) to 7 s (32 atoms, 100 k-points, cell with vacuum) on one H100 GPU, summing to 22 s.", "r²SCAN+rVV10 relaxation in a fixed cell (24 atoms, 16 k-points, cell with vacuum, 10 steps): 7 s on one H100 GPU.", "r²SCAN+rVV10 relaxation in a fixed cell, 13 runs (cell with vacuum): from 34 s (24 atoms, 16 k-points, 5 steps) to 6.5 min (48 atoms, 8 k-points, 17 steps) on 16 vCPUs, summing to 36 min.", "HSE06 single point with band energies, 2 runs (8 atoms, 75 k-points): 35 s (bands at 3 k-points) and 45 s (bands at 5 k-points) on 16 vCPUs.", "r²SCAN+rVV10 single point with band energies, 2 runs (8 atoms, bands at 1 k-point): 14 s (75 k-points) and 17 s (5×5×5 k-mesh) on 4 vCPUs (AMD EPYC).", "r²SCAN+rVV10 single point with band energies, 4 runs (64 atoms, cell with vacuum): from 3.5 min (15 k-points, bands at 18 k-points) to 4.5 min (15 k-points, bands at 22 k-points) on 16 vCPUs (AMD EPYC), summing to 16 min.", "HSE06 single point, 2 runs (24 atoms, 12 k-points, cell with vacuum): 20 to 23 min each on 16 vCPUs (AMD EPYC).", "HSE06 single point, 4 runs (48 atoms, 6 k-points, cell with vacuum): 30 to 52 min each on 32 vCPUs (AMD EPYC), summing to 2.5 h.", "Together these used 121 vCPU-hours and 29 s of an H100.", "These runs were for 8 cuts of its faces together."]}}